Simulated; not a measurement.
{"series": "Selective deposition: each precursor, with no inhibitor, on two surfaces. The first is bare Ru(0001), and the second is α-cristobalite SiO₂(101) with 4.9 single silanols per nm²", "what_changes": "the precursor", "about": "These values are gathered from the members' own records, and the series may have further members that aren't given here. A pair of members is compared in the methods that have both. The methods disagree on it if two put it in opposite orders, each by more than any stated margin, and it's otherwise too close to tell if one is within that margin. Signs are counted likewise. A percentage is null where the mean size is within the margin. Agreement between methods doesn't show that they're right.", "quantities": [{"quantity": "log₁₀ of the precursor's uptake on the first surface over that on the second, at 250 °C", "methods_and_checks": ["Plane-wave PAW DFT, on periodic slabs. Learned potentials quenched any glass and proposed the poses and paths, and r²SCAN+rVV10 refined the lowest, so it gives the structures, bond lengths and charges. The other functionals' energies are single points on those structures, with hybrids only where the slab has a gap. A lower pose or path may exist, and only a few sorts of first reaction were searched. Rates are by transition-state theory, with the precursor at 10 Pa, and some vibrations only estimated. They can't exceed the collisions, so methods that reach that limit agree whatever their barriers. The precursor's uptake is how often an empty site gains it for at least a second. Where the bound molecule stays that long, every collision is assumed to count, less any that a calculated saddle before that state turns back. Otherwise it's the collisions times the chance of its likeliest reaction that leaves its central atom there. It has a range where a product can fall back or carry that atom off, or where the whole molecule, if it ignored its neighbours, would fill most sites but leaves within a second, as the further step that uses that state up takes a second or no time. Where r²SCAN+rVV10 has a by-product leave within that second, its calculated exit is the further step, and gives no range. A method that gives a member such a range has no value for it, so the tallies leave it out, and can overstate the agreement. An H that splits off on a metal is assumed not to return. rev-vdW-DF2 and optB88-vdW are close kin, so their agreement shows little. A star marks what is bound to the surface, and ·H a molecule or ligand that has taken up a hydrogen. This method's transition states missed our check against measurements: r²SCAN+rVV10 put 18 of 19, mostly of small molecules on silicon and metals, lower against the gas than experiments do, and was off by 0.38 eV on average (76% of their mean size, or 3.7 decades in a rate at 250 °C), and rev-vdW-DF2 by 0.30 eV (59%). A second check judged r²SCAN+rVV10's mean errors by pass marks that we fixed beforehand. Its measurements are mostly of small molecules, and its desorptions mostly of weakly bound ones, near 200 K. The 55 free-energy barriers to desorption from metals were 22% off, mostly too high, which passes, but is no better than guessing one value for all (rev-vdW-DF2 was 30% off, mostly too low, and misses). Without Au and Ag r²SCAN+rVV10's error is 32%, which would miss. The 31 on bare oxides and graphite were 18% off, which passes (rev-vdW-DF2 was 29% off, and misses). The 20 prefactors of desorption were 1.5 decades off, mostly too high, which only just passes, but is no better than guessing one value for all. The 16 free-energy barriers to a first reaction on metals were 26% off, mostly too low, which misses (rev-vdW-DF2 was 26% off, mostly too low, and misses). The 14 free-energy barriers to a layer's decomposition on metals were 51% off, mostly too high, which misses, and is no better than guessing one value for all (rev-vdW-DF2 was 50% off, and misses). The worst was four times too high, in a perfect layer that left its fragments no free site, and 3 more layers gave no value. The 10 chances that a precursor reacts at a collision were 4.2 decades off, too high in 8, which misses, and is no better than guessing one value for all (rev-vdW-DF2 was 4.0 decades off, too high in 8, and misses). About half of those references are our estimates from the dose that saturates a face, whereas the calculation is for its best site. The 12 chances that H₂ or CH₄ reacts at a collision with a metal were 1.6 decades off, too high in 12, which passes (rev-vdW-DF2 was 1.0 decades off, too high in 10, and passes). The 43 full layers' densities were 27% off, which misses. On metals the outcome was right for 42 of 43 molecules that react on heating, and 18 of 27 that leave whole, which misses. Another 5 of its slowest cases hadn't ended. No rate was checked for a precursor of Mo, Ru or Hf, on a native oxide, or for any precursor on a layer. Such calculations failed our test of whether they predict a measured selectivity. A kinetic rule, which we fixed beforehand, turned their energies into a call of growth on one surface, on the other, or with no selectivity. It was right for 22 of 50 published cases (44%), where always saying “no selectivity” is right for 25. Of the 25 selective cases it got 6 and had 3 backwards, and it called 9 of the other 25 selective. Where all the functionals agreed it was right for 19 of 38. On 24 further cases it got 11, as does that same guess. This tests the slabs, the energies and that rule together, and says nothing of any one energy's accuracy. The simpler comparisons of rates that are given here weren't tested themselves, and neither they nor the methods' agreement should be read as a forecast of whether or where a film grows. Each surface is one small, ideal patch, which is taken to stay as it is. A rate is that of the most reactive site that was found, however scarce, so a face with few such sites can seem as reactive as one with many. Steps, grain boundaries, dirt, later reactions, the precursor's decomposition in the gas and the growth of nuclei are left out, so a ratio of first steps' rates isn't a film's selectivity."], "members": [{"member": "Ru(PhEt)(Et-chd) [(1-ethyl-1,4-cyclohexadiene)(ethylbenzene)ruthenium]", "note": "By r²SCAN+rVV10, on Ru(0001) the precursor binds by 3.4 eV and stays, and is assumed to be taken up at every collision, which is an upper limit, as any barrier on its way in is left out. On Ru(0001) its bound state already has a bond far longer than in the gas, and so is partly reacted. On hydroxylated cristobalite the precursor is taken up by reacting (Ru(PhEt)(Et-chd) → Ru(PhEt)* + Et-chd, with further changes of bonds), at under 10^-10 s⁻¹, or at about 10^-3 s⁻¹ if the product of another path (O–H* + Ru(PhEt)(Et-chd) → O–Ru(PhEt)(Et-chd·H)*), which can fall back, is used up at once. On hydroxylated cristobalite part of that reaction's way has no calculated top, so the rate may be too high. On hydroxylated cristobalite that reaction may have an easier way than the one that is given, so the rate may be too low. Its calculated uptake is at least tenfold faster on Ru(0001) by all 3 methods. Its binding on Ru(0001) has these doubts. The bound molecule comes within 2.3 Å of its periodic image, so its energy includes that contact. The bound molecule has a bond far longer than in the gas (Ru–C, by 91%), so it's only loosely called whole. Its binding, and the barriers that count from it, are those of a molecule that has already opened or partly come apart. Its binding on hydroxylated cristobalite has these doubts. Its reaction on hydroxylated cristobalite has these doubts. One of its bonds parts where no saddle was located, so its saddle is that of another stage. Its saddle is very loose, or another motion's. Bonds other than its own changed too, and the energies include that."}, {"member": "Ru(tmm)(CO)₃ [tricarbonyl(trimethylenemethane)ruthenium]", "note": "By r²SCAN+rVV10, on Ru(0001) the precursor binds by 4.2 eV and stays, and is assumed to be taken up at every collision, which is an upper limit, as any barrier on its way in is left out. On Ru(0001) its bound state already has a bond far longer than in the gas, and so is partly reacted. On hydroxylated cristobalite the precursor is taken up by reacting (O–H* + Ru(tmm)(CO)₃ → O–Ru(CO)₃(tmm·H)*), at about 10^-6 s⁻¹. On hydroxylated cristobalite that reaction may have an easier way than the one that is given, so the rate may be too low. Its calculated uptake is at least tenfold faster on Ru(0001) by all 3 methods. Its binding on Ru(0001) has these doubts. The bound molecule has a bond far longer than in the gas (Ru–C, by 61%), so it's only loosely called whole. Its binding, and the barriers that count from it, are those of a molecule that has already opened or partly come apart. Its reaction on hydroxylated cristobalite has these doubts. Its saddle is very loose, or another motion's. Its reaction energy is that of a lower form of the product, to which no way was calculated.", "r²SCAN+rVV10": 10.6, "rev-vdW-DF2": 11.7, "optB88-vdW": 9.3}, {"member": "RuO₄ [ruthenium tetroxide]", "note": "By r²SCAN+rVV10, on Ru(0001) the precursor binds by 4.8 eV and stays, and is assumed to be taken up at every collision, which is an upper limit, as any barrier on its way in is left out. On hydroxylated cristobalite the precursor is taken up by reacting (O–H* + RuO₄ → O–RuO₃(OH)*), at under 10^-10 s⁻¹, or at about 10^-7 s⁻¹ if that product, which can fall back, is used up at once. Its calculated uptake is at least tenfold faster on Ru(0001) by all 3 methods. Its binding on Ru(0001) has these doubts. The search for poses also met a reacted state (RuO₄ → RuO₂* + O* + O*) at about -6.7 eV in r²SCAN+rVV10, below the bound molecule and every product on the surface that is given. No path to it is given, so the molecule may be held more firmly than these values and rates suggest. One of its paths starts from a minimum at about -5.3 eV in r²SCAN+rVV10, which lies below the bound molecule but wasn't counted as whole. A molecule that settles there is held more firmly, and may face higher barriers, than is given."}]}, {"quantity": "the precursor's binding energy on the first clean surface less that on the second, in eV, which is negative where the first binds it more strongly", "methods_and_checks": ["Plane-wave PAW DFT, on periodic slabs. Learned potentials quenched any glass and proposed the poses and paths, and r²SCAN+rVV10 refined the lowest, so it gives the structures, bond lengths and charges. The other functionals' energies are single points on those structures, with hybrids only where the slab has a gap. A lower pose or path may exist, and only a few sorts of first reaction were searched. This method's transition states missed our check against measurements: r²SCAN+rVV10 put 18 of 19, mostly of small molecules on silicon and metals, lower against the gas than experiments do, and was off by 0.38 eV on average (76% of their mean size, or 3.7 decades in a rate at 250 °C), and rev-vdW-DF2 by 0.30 eV (59%). A second check judged r²SCAN+rVV10's mean errors by pass marks that we fixed beforehand. Its measurements are mostly of small molecules, and its desorptions mostly of weakly bound ones, near 200 K. The 55 free-energy barriers to desorption from metals were 22% off, mostly too high, which passes, but is no better than guessing one value for all (rev-vdW-DF2 was 30% off, mostly too low, and misses). Without Au and Ag r²SCAN+rVV10's error is 32%, which would miss. The 31 on bare oxides and graphite were 18% off, which passes (rev-vdW-DF2 was 29% off, and misses). The 20 prefactors of desorption were 1.5 decades off, mostly too high, which only just passes, but is no better than guessing one value for all. The 16 free-energy barriers to a first reaction on metals were 26% off, mostly too low, which misses (rev-vdW-DF2 was 26% off, mostly too low, and misses). The 14 free-energy barriers to a layer's decomposition on metals were 51% off, mostly too high, which misses, and is no better than guessing one value for all (rev-vdW-DF2 was 50% off, and misses). The worst was four times too high, in a perfect layer that left its fragments no free site, and 3 more layers gave no value. The 10 chances that a precursor reacts at a collision were 4.2 decades off, too high in 8, which misses, and is no better than guessing one value for all (rev-vdW-DF2 was 4.0 decades off, too high in 8, and misses). About half of those references are our estimates from the dose that saturates a face, whereas the calculation is for its best site. The 12 chances that H₂ or CH₄ reacts at a collision with a metal were 1.6 decades off, too high in 12, which passes (rev-vdW-DF2 was 1.0 decades off, too high in 10, and passes). The 43 full layers' densities were 27% off, which misses. On metals the outcome was right for 42 of 43 molecules that react on heating, and 18 of 27 that leave whole, which misses. Another 5 of its slowest cases hadn't ended. No rate was checked for a precursor of Mo, Ru or Hf, on a native oxide, or for any precursor on a layer. These are calculated steps on ideal slabs, and no forecast of whether or where a film grows, even where the methods agree. A rule that we built on such steps called 22 of 50 published cases of selective deposition rightly (44%), where always saying “no selectivity” gets 25."], "members": [{"member": "Ru(PhEt)(Et-chd) [(1-ethyl-1,4-cyclohexadiene)(ethylbenzene)ruthenium]", "note": "Its binding on Ru(0001) has these doubts. The bound molecule comes within 2.3 Å of its periodic image, so its energy includes that contact. The bound molecule has a bond far longer than in the gas (Ru–C, by 91%), so it's only loosely called whole. Its binding, and the barriers that count from it, are those of a molecule that has already opened or partly come apart. Its binding on hydroxylated cristobalite has these doubts. ", "r²SCAN+rVV10": -2.39, "rev-vdW-DF2": -1.98, "optB88-vdW": -1.63}, {"member": "Ru(tmm)(CO)₃ [tricarbonyl(trimethylenemethane)ruthenium]", "note": "Its binding on Ru(0001) has these doubts. The bound molecule has a bond far longer than in the gas (Ru–C, by 61%), so it's only loosely called whole. Its binding, and the barriers that count from it, are those of a molecule that has already opened or partly come apart.", "r²SCAN+rVV10": -3.58, "rev-vdW-DF2": -3.04, "optB88-vdW": -2.49}, {"member": "RuO₄ [ruthenium tetroxide]", "note": "Its binding on Ru(0001) has these doubts. The search for poses also met a reacted state (RuO₄ → RuO₂* + O* + O*) at about -6.7 eV in r²SCAN+rVV10, below the bound molecule and every product on the surface that is given. No path to it is given, so the molecule may be held more firmly than these values and rates suggest. One of its paths starts from a minimum at about -5.3 eV in r²SCAN+rVV10, which lies below the bound molecule but wasn't counted as whole. A molecule that settles there is held more firmly, and may face higher barriers, than is given.", "r²SCAN+rVV10": -4.31, "rev-vdW-DF2": -3.76, "optB88-vdW": -3.67}]}]}